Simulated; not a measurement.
{"formula": "Ni4Cu9Al11", "space_group": "Cmmm", "property": "electric field gradients and quadrupole couplings", "method": {"name": "r²SCAN", "program": "our DFT code", "known_error": "In our tests on 74 crystals, 83 quadrupole couplings of various elements lay typically 10% from the measured ones, and within 25% four times in five, though small ones can be far off."}, "notes": ["The gradients are for atoms at rest. Vzz is the tensor's principal value of largest size. A coupling is the size of eQVzz/h, for the isotope's tabulated quadrupole moment Q (Stone, IAEA, INDC(NDS)-0833, 2021). A site's number counts its element's sites in the structure's order.", "The gradient at Ni is less sure than the known error says. In our repeats of gradients over 0.3 × 10²¹ V/m² that passed our other checks, our DFT code's and VASP's sizes differed by over a quarter at 17 of 48 sites of Ni and 12 of 44 of Ir, against 4% of all others."], "caution": "Some of these results are doubtful; see the notes after them.", "structure": {"cell": {"a": 12.115, "b": 18.081, "c": 2.776}, "sites": [["Ni", "8p", 0.1507, 0.0987, 0], ["Cu", "2a", 0, 0, 0], ["Cu", "8p", 0.1066, 0.2406, 0], ["Cu", "8p", 0.1358, 0.4254, 0], ["Al", "2c", 0.5, 0, 0.5], ["Al", "4h", 0.2119, 0, 0.5], ["Al", "4j", 0, 0.136, 0.5], ["Al", "4j", 0, 0.3379, 0.5], ["Al", "8q", 0.238, 0.3256, 0.5]], "relaxed_in": "r²SCAN", "starting_structure": "a calculated one from the Alexandria database"}, "values": {"sites": {"Ni": {"Vzz_1e21_V_per_m2": 0.51, "asymmetry": 0.37, "isotope": "61Ni", "quadrupole_coupling_size_MHz": 1.99, "highest_NQR_line_MHz": 1.02}, "Cu1": {"Vzz_1e21_V_per_m2": 2.38, "asymmetry": 0.04, "Vzz_axis": "along c (towards a neighbouring Cu)", "isotope": "63Cu", "quadrupole_coupling_size_MHz": 12.6, "highest_NQR_line_MHz": 6.33}, "Cu2": {"Vzz_1e21_V_per_m2": -0.8, "asymmetry": 0.55, "Vzz_axis": "towards a neighbouring Ni", "isotope": "63Cu", "quadrupole_coupling_size_MHz": 4.24, "highest_NQR_line_MHz": 2.22}, "Cu3": {"Vzz_1e21_V_per_m2": -1.45, "asymmetry": 0.6, "Vzz_axis": "towards a neighbouring Ni", "isotope": "63Cu", "quadrupole_coupling_size_MHz": 7.74, "highest_NQR_line_MHz": 4.09}, "Al1": {"Vzz_1e21_V_per_m2": 1.42, "asymmetry": 0.83, "isotope": "27Al", "quadrupole_coupling_size_MHz": 5.02, "highest_NQR_line_MHz": 1.37}, "Al2": {"Vzz_1e21_V_per_m2": 2.84, "asymmetry": 0.24, "isotope": "27Al", "quadrupole_coupling_size_MHz": 10.0, "highest_NQR_line_MHz": 2.98}, "Al3": {"Vzz_1e21_V_per_m2": 2.53, "asymmetry": 0.41, "isotope": "27Al", "quadrupole_coupling_size_MHz": 8.95, "highest_NQR_line_MHz": 2.6}, "Al4": {"Vzz_1e21_V_per_m2": -0.47, "asymmetry": 0.49, "isotope": "27Al", "quadrupole_coupling_size_MHz": 1.68, "highest_NQR_line_MHz": 0.484}, "Al5": {"Vzz_1e21_V_per_m2": 1.68, "asymmetry": 0.72, "isotope": "27Al", "quadrupole_coupling_size_MHz": 5.95, "highest_NQR_line_MHz": 1.65}}}, "ground_state": {"method": "r²SCAN", "program": "our DFT code", "energy_above_hull_meV_per_atom": 88, "magnetic_order": "none"}, "notes_on_the_results": {"notes": ["By Löwdin's projections, Cu1's d orbitals hold 9.74 electrons, and dxy + dx²−y² − (dxz + dyz)/2 − dz² is −0.07, with z along the axis of Vzz; Cu2's d orbitals hold 9.72 electrons, and dxy + dx²−y² − (dxz + dyz)/2 − dz² is +0.01, with z along the axis of Vzz; Cu3's d orbitals hold 9.72 electrons, and dxy + dx²−y² − (dxz + dyz)/2 − dz² is +0.01, with z along the axis of Vzz. These counts move charge from anions to cations, so they compare only between sites with like neighbours, and to about 0.03 electron. A positive imbalance makes Vzz more positive, but uneven p orbitals, which aren't counted, often outweigh it.", "At Ni, Al1, Al2, Al3, Al4 and Al5, a coarser mesh of k-points may change the gradient by up to a quarter, or by 0.04 × 10²¹ V/m² where it is small.", "Where the asymmetry is near 1, Vzz's sign and axis say little."]}, "run_times": {"this_property": ["Our DFT code, r²SCAN single point with electric field gradients, 2 runs (24 atoms): 37 s (672 k-points) and 48 s (288 k-points) on 16 vCPUs (Intel Xeon).", "Our DFT code, r²SCAN single point (24 atoms, 288 k-points): 53 s on 16 vCPUs (Intel Xeon).", "Together these used 37 vCPU-minutes."]}}